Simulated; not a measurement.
{"formula": "TiNbInC", "space_group": "P-6m2", "property": "relaxed structure and formation energy", "method": {"name": "r²SCAN", "program": "dft", "known_error": "On alloys and other crystals with few anions or none in our tests, it missed measured formation enthalpies by 0.05 eV per atom and volumes by 1.5% on average. Its competing phases and elements may have used any of our builds. Put on one zero, their energies agreed within 0.13 meV per atom in nine of ten, but about one magnetic run in fifty ended in another state."}, "notes": ["A learned potential took the relaxation's first steps, and DFT finished it. No distortion of lower symmetry was looked for, except any that an order of spins or orbitals brings, so the crystal may be unstable against one.", "The hull is built from a list of measured and predicted phases of these elements, in the same method. Most of those were relaxed by a learned potential and then loosely by DFT, which in a few left the potential's cell as it was.", "In our tests the cohesive energies of 22 transition metals missed by 0.4 eV per atom on average, and a compound carries its elements' errors in proportion.", "The states at the Fermi level are averaged over about 0.1 eV.", "A label such as In1 counts that element's sites, in the structure's order.", "The formation energy is relative to ω-Ti (lower in r²SCAN than its usual form), bcc Nb, tetragonal In and graphite.", "Our list of phases has no other structure of this formula, so none was compared."], "structure": {"cell": {"a": 3.131, "c": 14.42}, "sites": [["Ti", "2g", 0, 0, 0.3329], ["Nb", "2h", "1/3", "2/3", 0.1693], ["In", "1a", 0, 0, 0], ["In", "1d", "1/3", "2/3", 0.5], ["C", "2i", "2/3", "1/3", 0.2572]], "relaxed_in": "r²SCAN", "before_relaxation": {"source": "a calculated one from the Open Quantum Materials Database", "space_group": "P-6m2", "cell": {"a": 3.147, "c": 14.454}, "sites": [["Ti", "2g", 0, 0, 0.3333], ["Nb", "2h", "1/3", "2/3", 0.1699], ["In", "1a", 0, 0, 0], ["In", "1d", "1/3", "2/3", 0.5], ["C", "2i", "2/3", "1/3", 0.2573]]}}, "values": {"formation_energy_eV_per_atom": -0.682, "energy_above_hull_meV_per_atom": 0, "cohesive_energy_eV_per_atom": 5.96, "band_gap_eV": 0.0, "states_at_fermi_level_per_eV_per_atom": 0.34, "unenhanced_sommerfeld_coefficient_mJ_per_K2_per_mol_of_atoms": 0.81, "density_g_per_cm3": 7.26, "volume_Å3_per_atom": 15.3, "magnetic_order": "none", "dimensions_of_bonding": 3, "is_polar": false, "nearest_neighbours_Å": {"Ti–C": 2.11, "Nb–C": 2.21, "Ti–In": 3.01, "Nb–In": 3.04}, "neighbours": {"Ti": "3 C at 2.11 Å, 3 Nb at 2.97 Å, 3 In at 3.01 Å and 6 Ti at 3.13 Å", "Nb": "3 C at 2.21 Å, 3 Ti at 2.97 Å, 3 In at 3.04 Å and 6 Nb at 3.13 Å", "In1": "6 Nb at 3.04 Å and 6 In at 3.13 Å [anticuboctahedron]", "In2": "6 Ti at 3.01 Å and 6 In at 3.13 Å [anticuboctahedron]", "C": "3 Ti at 2.11 Å and 3 Nb at 2.21 Å [CTi₃Nb₃ octahedron, angles 87 to 96°]"}, "lowest_mixture_of_other_formulas": [{"formula": "Ti2Nb4In3C3", "space_group": "C2/c", "share_of_atoms": 0.6, "formation_energy_eV_per_atom": -0.628, "structure_is_from": "OQMD"}, {"formula": "Ti3NbIn2C2", "space_group": "P3m1", "share_of_atoms": 0.4, "formation_energy_eV_per_atom": -0.739, "structure_is_from": "OQMD"}], "energy_above_that_mixture_meV_per_atom": -10}, "notes_on_the_results": {"notes": ["Through its 3 C, Ti shares edges with 3 Nb, and corners with 6 Ti (Ti–C–Ti 96°) and 3 Nb. Through its 3 C, Nb shares edges with 3 Ti, and corners with 3 Ti and 6 Nb (Nb–C–Nb 90°). That count leaves out In.", "The relaxed crystal is itself among the listed phases, one from OQMD.", "No lower state came from starting with parallel or opposed spins."]}, "run_times": {"relaxation_and_ground_state": ["The learned potential PET-MAD, first guess at the structure, which DFT may not use (8 atoms): 15 s on 4 vCPUs (AMD EPYC).", "r²SCAN single point, 11 runs: from 8 s (8 atoms, 363 k-points, light settings) to 40 s (16 atoms, 242 k-points, spin-polarised, light settings) on 4 vCPUs (AMD EPYC), summing to 2.8 min.", "r²SCAN single point, 2 runs (16 atoms, spin-polarised, light settings): 20 s (216 k-points) and 25 s (288 k-points) on 16 vCPUs (AMD EPYC).", "r²SCAN relaxation (8 atoms, 432 k-points, 5 steps): 21 s on 4 vCPUs (AMD EPYC).", "r²SCAN single point with band energies (8 atoms, 507 k-points, bands at 164 k-points): 25 s on 4 vCPUs (AMD EPYC).", "Together these used 27 vCPU-minutes."]}}